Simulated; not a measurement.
{"material": "amorphous Hf₀.₇Ge₀.₃O₂ on GaN", "family": "amorphous insulators on GaN and silicon carbide", "design": {"channel": "GaN", "host": "Hf", "guest": "Ge", "share": 0.3, "nitrogen": 0}, "what": "one periodic stack of amorphous Hf₀.₇Ge₀.₃O₂ and GaN(0001), with two interfaces", "formula": "Ga120Hf26Ge11H18N120O83", "method": "Quenched from the melt with the learned potential PET-MAD, and partly relaxed in r²SCAN with the channel's inner planes held. The barriers use this stack's line-up, HSE06 edges for the channel, and dielectric-dependent PBE0 edges for the vibrating glass. The channel is two mirrored halves, whose backs are capped with hydrogen and face each other across a gap.", "check_against_measurements": {"summary": "Barriers for holes were compared with 18 photoemission values from three groups, mostly of simple oxides on GaN. A change of insulator within one group's values was 0.63 eV off, against 1.03 eV for predicting no change, but among the metal oxides alone it was hardly better than predicting no change. Barriers for electrons failed the same check (1.6 eV off, no better than no change), and oxynitrides, the interface's own dipole and the other properties are unchecked.", "properties": {"barrier for holes": {"bar": "missed, with an error in a change of 0.63 eV, where 0.5 was allowed and predicting no change gives 1.03", "least_change_taken_as_resolved": "0.65 eV"}}, "failed": {"barrier for electrons": "an error in a change of 1.63 eV, against a bar of 0.50 and 1.60 for predicting no change"}}, "known_limit": "Against 12 measured cases on GaN and SiC, ten of this method's conduction edges were within about 0.8 eV, as often high as low. MgO's was about 3 eV too low, and that of an oxide of Al and Ti 1.5 eV too high. So a change in the barrier for electrons between insulators was no better than predicting none.", "caveats": ["By our own rule, a cell is partly crystallised if its cations' strongest Bragg peak is over half a perfect crystal's. Glassy ones have 0.15 to 0.4 of it, and some lie between.", "The hybrid's gaps of these glasses can miss those of real films by about 2 eV either way. Silica's is 9.9 eV against a measured 8.9 (Afanas'ev and Stesmans, 2000), and MgO's barriers on GaN are 2.3 eV for holes and 0.1 for electrons, against a measured 1.2 and 2.8 (Supardan and colleagues, 2019)."], "against_photoemission": "This very pair wasn't compared. In the check's HfO₂ on GaN, the barrier for holes is 0.31 eV above the median of 2 series of measurements (whose values span 1.3 eV). This design may miss by another amount.", "quench_ps": 13.8, "partly_crystallised": false, "strongest_bragg_peak_of_the_cations": 0.289, "barriers_ev": {"electrons": 2.066, "holes": 0.836}, "r2scan_gap_at_one_k_point_ev": 2.288, "largest_force_left_ev_angstrom": 0.123, "structure_from_learned_potential": {"lattice_angstrom": [[9.567, 5.524, 0.0], [-9.567, 5.524, 0.0], [0.0, 0.0, 45.981]], "sites_fractional": [["Ga", 0.9995, 0.4998, 0.6106], ["Ga", 0.1639, 0.829, 0.6096], ["Ga", 0.0002, 0.0019, 0.6087], ["Ga", 0.1682, 0.3369, 0.6117], ["Ga", 0.3414, 0.6654, 0.6124], ["Ga", 0.3353, 0.1644, 0.609], ["Ga", 0.4951, 0.4924, 0.6094], ["Ga", 0.668, 0.8296, 0.6082], ["Ga", 0.5008, 0.9926, 0.6115], ["Ga", 0.6644, 0.3315, 0.6092], ["Ga", 0.8292, 0.6627, 0.6089], ["Ga", 0.8322, 0.1673, 0.6109], ["N", 0.1716, 0.6652, 0.5979], ["N", 0.3345, 0.9933, 0.5966], ["N", 0.1691, 0.1708, 0.5965], ["N", 0.3324, 0.4989, 0.5961], ["N", 0.5016, 0.831, 0.5961], ["N", 0.4992, 0.3293, 0.595], ["N", 0.6624, 0.6603, 0.5956], ["N", 0.8332, 0.0015, 0.5963], ["N", 0.6632, 0.1625, 0.5969], ["N", 0.8324, 0.4975, 0.5961], ["N", 0.9974, 0.8309, 0.5958], ["N", 0.9999, 0.3328, 0.5969], ["Ga", 0.168, 0.6664, 0.5545], ["Ga", 0.3341, 0.9989, 0.5539], ["Ga", 0.1675, 0.1683, 0.5539], ["Ga", 0.3329, 0.4999, 0.5539], ["Ga", 0.4994, 0.8329, 0.5538], ["Ga", 0.4999, 0.3329, 0.5531], ["Ga", 0.6658, 0.6653, 0.5533], ["Ga", 0.8336, 0.0009, 0.5536], ["Ga", 0.6659, 0.1656, 0.5541], ["Ga", 0.8334, 0.4995, 0.5536], ["Ga", 0.9997, 0.833, 0.5534], ["Ga", 0.0004, 0.3333, 0.5542], ["N", 0.0, 0.5, 0.5398], ["N", 0.1667, 0.8333, 0.5398], ["N", 0.0, 0.0, 0.5398], ["N", 0.1667, 0.3333, 0.5398], ["N", 0.3333, 0.6667, 0.5398], ["N", 0.3333, 0.1667, 0.5398], ["N", 0.5, 0.5, 0.5398], ["N", 0.6667, 0.8333, 0.5398], ["N", 0.5, 0.0, 0.5398], ["N", 0.6667, 0.3333, 0.5398], ["N", 0.8333, 0.6667, 0.5398], ["N", 0.8333, 0.1667, 0.5398], ["Ga", 0.0, 0.5, 0.4972], ["Ga", 0.1667, 0.8333, 0.4972], ["Ga", 0.0, 0.0, 0.4972], ["Ga", 0.1667, 0.3333, 0.4972], ["Ga", 0.3333, 0.6667, 0.4972], ["Ga", 0.3333, 0.1667, 0.4972], ["Ga", 0.5, 0.5, 0.4972], ["Ga", 0.6667, 0.8333, 0.4972], ["Ga", 0.5, 0.0, 0.4972], ["Ga", 0.6667, 0.3333, 0.4972], ["Ga", 0.8333, 0.6667, 0.4972], ["Ga", 0.8333, 0.1667, 0.4972], ["N", 0.1667, 0.6667, 0.4833], ["N", 0.3333, 1.0, 0.4833], ["N", 0.1667, 0.1667, 0.4833], ["N", 0.3333, 0.5, 0.4833], ["N", 0.5, 0.8333, 0.4833], ["N", 0.5, 0.3333, 0.4833], ["N", 0.6667, 0.6667, 0.4833], ["N", 0.8333, 1.0, 0.4833], ["N", 0.6667, 0.1667, 0.4833], ["N", 0.8333, 0.5, 0.4833], ["N", 0.0, 0.8333, 0.4833], ["N", 1.0, 0.3333, 0.4833], ["Ga", 0.1667, 0.6667, 0.4407], ["Ga", 0.3333, 1.0, 0.4407], ["Ga", 0.1667, 0.1667, 0.4407], ["Ga", 0.3333, 0.5, 0.4407], ["Ga", 0.5, 0.8333, 0.4407], ["Ga", 0.5, 0.3333, 0.4407], ["Ga", 0.6667, 0.6667, 0.4407], ["Ga", 0.8333, 1.0, 0.4407], ["Ga", 0.6667, 0.1667, 0.4407], ["Ga", 0.8333, 0.5, 0.4407], ["Ga", 0.0, 0.8333, 0.4407], ["Ga", 1.0, 0.3333, 0.4407], ["N", 0.0, 0.5, 0.4268], ["N", 0.1667, 0.8333, 0.4268], ["N", 0.0, 0.0, 0.4268], ["N", 0.1667, 0.3333, 0.4268], ["N", 0.3333, 0.6667, 0.4268], ["N", 0.3333, 0.1667, 0.4268], ["N", 0.5, 0.5, 0.4268], ["N", 0.6667, 0.8333, 0.4268], ["N", 0.5, 0.0, 0.4268], ["N", 0.6667, 0.3333, 0.4268], ["N", 0.8333, 0.6667, 0.4268], ["N", 0.8333, 0.1667, 0.4268], ["Ga", 0.0, 0.5, 0.3843], ["Ga", 0.1667, 0.8333, 0.3843], ["Ga", 0.0, 0.0, 0.3843], ["Ga", 0.1667, 0.3333, 0.3843], ["Ga", 0.3333, 0.6667, 0.3843], ["Ga", 0.3333, 0.1667, 0.3843], ["Ga", 0.5, 0.5, 0.3843], ["Ga", 0.6667, 0.8333, 0.3843], ["Ga", 0.5, 0.0, 0.3843], ["Ga", 0.6667, 0.3333, 0.3843], ["Ga", 0.8333, 0.6667, 0.3843], ["Ga", 0.8333, 0.1667, 0.3843], ["N", 0.1667, 0.6667, 0.3703], ["N", 0.3333, 1.0, 0.3703], ["N", 0.1667, 0.1667, 0.3703], ["N", 0.3333, 0.5, 0.3703], ["N", 0.5, 0.8333, 0.3703], ["N", 0.5, 0.3333, 0.3703], ["N", 0.6667, 0.6667, 0.3703], ["N", 0.8333, 1.0, 0.3703], ["N", 0.6667, 0.1667, 0.3703], ["N", 0.8333, 0.5, 0.3703], ["N", 0.0, 0.8333, 0.3703], ["N", 1.0, 0.3333, 0.3703], ["H", 0.3333, 1.0, 0.3482], ["H", 0.1667, 0.1667, 0.3482], ["H", 0.3333, 0.5, 0.3482], ["H", 0.5, 0.8333, 0.3482], ["H", 0.6667, 0.6667, 0.3482], ["H", 0.6667, 0.1667, 0.3482], ["H", 0.8333, 0.5, 0.3482], ["H", 0.0, 0.8333, 0.3482], ["H", 1.0, 0.3333, 0.3482], ["Ga", 0.0031, 0.504, 0.9981], ["Ga", 0.1679, 0.8356, 0.9997], ["Ga", 0.0009, 0.0028, 0.9949], ["Ga", 0.1702, 0.3488, 0.9989], ["Ga", 0.3517, 0.6752, 0.002], ["Ga", 0.331, 0.1718, 0.0065], ["Ga", 0.4988, 0.5047, 0.9988], ["Ga", 0.6456, 0.8215, 0.9999], ["Ga", 0.5007, 0.0071, 0.0015], ["Ga", 0.6701, 0.3392, 0.9996], ["Ga", 0.8324, 0.6676, 0.0001], ["Ga", 0.8344, 0.1703, 0.0002], ["N", 0.1748, 0.6704, 0.012], ["N", 0.3296, 0.0036, 0.0143], ["N", 0.1628, 0.1732, 0.012], ["N", 0.3378, 0.503, 0.016], ["N", 0.5018, 0.8478, 0.0175], ["N", 0.5009, 0.3368, 0.0136], ["N", 0.6668, 0.6667, 0.0139], ["N", 0.8279, 0.9939, 0.01], ["N", 0.6672, 0.1723, 0.0141], ["N", 0.8372, 0.5045, 0.0142], ["N", 0.0017, 0.8379, 0.0123], ["N", 0.002, 0.3389, 0.0142], ["Ga", 0.1675, 0.6662, 0.0557], ["Ga", 0.333, 0.9989, 0.0573], ["Ga", 0.1638, 0.1675, 0.0562], ["Ga", 0.334, 0.4999, 0.0572], ["Ga", 0.5006, 0.8349, 0.0582], ["Ga", 0.5022, 0.3358, 0.0568], ["Ga", 0.6667, 0.6665, 0.0563], ["Ga", 0.8325, 0.9987, 0.0548], ["Ga", 0.667, 0.1676, 0.0564], ["Ga", 0.8345, 0.5006, 0.0562], ["Ga", 0.0001, 0.8343, 0.0555], ["Ga", 0.0006, 0.3349, 0.0562], ["N", 0.0, 0.5, 0.0704], ["N", 0.1667, 0.8333, 0.0704], ["N", 0.0, 0.0, 0.0704], ["N", 0.1667, 0.3333, 0.0704], ["N", 0.3333, 0.6667, 0.0704], ["N", 0.3333, 0.1667, 0.0704], ["N", 0.5, 0.5, 0.0704], ["N", 0.6667, 0.8333, 0.0704], ["N", 0.5, 0.0, 0.0704], ["N", 0.6667, 0.3333, 0.0704], ["N", 0.8333, 0.6667, 0.0704], ["N", 0.8333, 0.1667, 0.0704], ["Ga", 0.0, 0.5, 0.113], ["Ga", 0.1667, 0.8333, 0.113], ["Ga", 0.0, 0.0, 0.113], ["Ga", 0.1667, 0.3333, 0.113], ["Ga", 0.3333, 0.6667, 0.113], ["Ga", 0.3333, 0.1667, 0.113], ["Ga", 0.5, 0.5, 0.113], ["Ga", 0.6667, 0.8333, 0.113], ["Ga", 0.5, 0.0, 0.113], ["Ga", 0.6667, 0.3333, 0.113], ["Ga", 0.8333, 0.6667, 0.113], ["Ga", 0.8333, 0.1667, 0.113], ["N", 0.1667, 0.6667, 0.1269], ["N", 0.3333, 1.0, 0.1269], ["N", 0.1667, 0.1667, 0.1269], ["N", 0.3333, 0.5, 0.1269], ["N", 0.5, 0.8333, 0.1269], ["N", 0.5, 0.3333, 0.1269], ["N", 0.6667, 0.6667, 0.1269], ["N", 0.8333, 1.0, 0.1269], ["N", 0.6667, 0.1667, 0.1269], ["N", 0.8333, 0.5, 0.1269], ["N", 0.0, 0.8333, 0.1269], ["N", 1.0, 0.3333, 0.1269], ["Ga", 0.1667, 0.6667, 0.1694], ["Ga", 0.3333, 1.0, 0.1694], ["Ga", 0.1667, 0.1667, 0.1694], ["Ga", 0.3333, 0.5, 0.1694], ["Ga", 0.5, 0.8333, 0.1694], ["Ga", 0.5, 0.3333, 0.1694], ["Ga", 0.6667, 0.6667, 0.1694], ["Ga", 0.8333, 1.0, 0.1694], ["Ga", 0.6667, 0.1667, 0.1694], ["Ga", 0.8333, 0.5, 0.1694], ["Ga", 0.0, 0.8333, 0.1694], ["Ga", 1.0, 0.3333, 0.1694], ["N", 0.0, 0.5, 0.1834], ["N", 0.1667, 0.8333, 0.1834], ["N", 0.0, 0.0, 0.1834], ["N", 0.1667, 0.3333, 0.1834], ["N", 0.3333, 0.6667, 0.1834], ["N", 0.3333, 0.1667, 0.1834], ["N", 0.5, 0.5, 0.1834], ["N", 0.6667, 0.8333, 0.1834], ["N", 0.5, 0.0, 0.1834], ["N", 0.6667, 0.3333, 0.1834], ["N", 0.8333, 0.6667, 0.1834], ["N", 0.8333, 0.1667, 0.1834], ["Ga", 0.0, 0.5, 0.2259], ["Ga", 0.1667, 0.8333, 0.2259], ["Ga", 0.0, 0.0, 0.2259], ["Ga", 0.1667, 0.3333, 0.2259], ["Ga", 0.3333, 0.6667, 0.2259], ["Ga", 0.3333, 0.1667, 0.2259], ["Ga", 0.5, 0.5, 0.2259], ["Ga", 0.6667, 0.8333, 0.2259], ["Ga", 0.5, 0.0, 0.2259], ["Ga", 0.6667, 0.3333, 0.2259], ["Ga", 0.8333, 0.6667, 0.2259], ["Ga", 0.8333, 0.1667, 0.2259], ["N", 0.1667, 0.6667, 0.2399], ["N", 0.3333, 1.0, 0.2399], ["N", 0.1667, 0.1667, 0.2399], ["N", 0.3333, 0.5, 0.2399], ["N", 0.5, 0.8333, 0.2399], ["N", 0.5, 0.3333, 0.2399], ["N", 0.6667, 0.6667, 0.2399], ["N", 0.8333, 1.0, 0.2399], ["N", 0.6667, 0.1667, 0.2399], ["N", 0.8333, 0.5, 0.2399], ["N", 0.0, 0.8333, 0.2399], ["N", 1.0, 0.3333, 0.2399], ["H", 0.3333, 1.0, 0.262], ["H", 0.1667, 0.1667, 0.262], ["H", 0.3333, 0.5, 0.262], ["H", 0.5, 0.8333, 0.262], ["H", 0.6667, 0.6667, 0.262], ["H", 0.6667, 0.1667, 0.262], ["H", 0.8333, 0.5, 0.262], ["H", 0.0, 0.8333, 0.262], ["H", 1.0, 0.3333, 0.262], ["O", 0.5937, 0.6202, 0.6872], ["O", 0.7176, 0.9726, 0.8159], ["O", 0.4856, 0.4769, 0.9584], ["O", 0.8685, 0.2982, 0.8085], ["O", 0.1444, 0.1521, 0.7422], ["O", 0.1544, 0.8475, 0.7943], ["O", 0.5207, 0.2249, 0.7009], ["O", 0.8852, 0.0529, 0.916], ["O", 0.6564, 0.6659, 0.9105], ["Hf", 0.0196, 0.819, 0.8319], ["Ge", 0.5514, 0.3555, 0.7843], ["O", 0.1725, 0.0477, 0.6978], ["O", 0.3905, 0.2716, 0.7655], ["O", 0.9162, 0.9008, 0.855], ["O", 0.6928, 0.8913, 0.8769], ["Ge", 0.246, 0.815, 0.8812], ["O", 0.1963, 0.8815, 0.853], ["Hf", 0.5508, 0.8672, 0.8447], ["Hf", 0.5524, 0.8338, 0.6811], ["O", 0.9298, 0.8082, 0.6901], ["O", 0.6231, 0.019, 0.7084], ["O", 0.8347, 0.5222, 0.912], ["Ge", 0.1346, 0.8165, 0.7457], ["Hf", 0.1983, 0.6039, 0.7293], ["Ge", 0.7616, 0.7531, 0.6734], ["O", 0.5785, 0.5032, 0.8041], ["O", 0.7338, 0.3544, 0.8602], ["O", 0.1614, 0.094, 0.824], ["O", 0.8564, 0.0354, 0.7465], ["Hf", 0.645, 0.5022, 0.9321], ["O", 0.396, 0.1605, 0.8587], ["Ge", 0.2803, 0.7862, 0.7973], ["O", 0.9953, 0.5158, 0.6505], ["O", 0.7258, 0.6505, 0.856], ["Hf", 0.9195, 0.0418, 0.8227], ["O", 0.3249, 0.126, 0.648], ["O", 0.5589, 0.2367, 0.8072], ["O", 0.3195, 0.7154, 0.9347], ["Hf", 0.8426, 0.4464, 0.7341], ["O", 0.2248, 0.6203, 0.8108], ["O", 0.0388, 0.1968, 0.7894], ["O", 0.0075, 0.6208, 0.7507], ["Hf", 0.9905, 0.3351, 0.678], ["O", 0.3879, 0.6829, 0.706], ["O", 0.9558, 0.9058, 0.7981], ["Hf", 0.2925, 0.5369, 0.8597], ["O", 0.3009, 0.4954, 0.9], ["O", 0.2046, 0.4293, 0.9628], ["O", 0.1352, 0.4565, 0.764], ["Hf", 0.8235, 0.3305, 0.937], ["O", 0.9377, 0.835, 0.9087], ["Ge", 0.3439, 0.8787, 0.9415], ["O", 0.062, 0.0216, 0.9567], ["O", 0.4786, 0.001, 0.962], ["Hf", 0.9874, 0.6553, 0.6792], ["O", 0.494, 0.7094, 0.9726], ["Hf", 0.0788, 0.4029, 0.8105], ["Hf", 0.6419, 0.1681, 0.6754], ["Hf", 0.9601, 0.9823, 0.7151], ["O", 0.8624, 0.2716, 0.7461], ["O", 0.5418, 0.3441, 0.9069], ["O", 0.6248, 0.0759, 0.8556], ["O", 0.279, 0.772, 0.7582], ["Hf", 0.584, 0.4246, 0.6801], ["O", 0.9396, 0.1705, 0.854], ["Hf", 0.9265, 0.4948, 0.8717], ["O", 0.8059, 0.6445, 0.6495], ["O", 0.6812, 0.4103, 0.7575], ["O", 0.9835, 0.5252, 0.9581], ["O", 0.4598, 0.4427, 0.6481], ["Hf", 0.1428, 0.0452, 0.7803], ["O", 0.1743, 0.8318, 0.958], ["Hf", 0.2585, 0.216, 0.8588], ["O", 0.1841, 0.4223, 0.7099], ["O", 0.1697, 0.3784, 0.6521], ["O", 0.133, 0.8304, 0.6507], ["O", 0.091, 0.6809, 0.897], ["O", 0.7872, 0.5275, 0.6996], ["O", 0.9827, 0.1774, 0.7017], ["O", 0.6799, 0.3633, 0.9599], ["Ge", 0.729, 0.0856, 0.7412], ["O", 0.3417, 0.9487, 0.907], ["Ge", 0.1629, 0.0023, 0.6614], ["O", 0.0848, 0.4802, 0.8533], ["Ge", 0.7751, 0.786, 0.8838], ["O", 0.0129, 0.8813, 0.7462], ["O", 0.0238, 0.5113, 0.7033], ["Hf", 0.3436, 0.1844, 0.7248], ["O", 0.395, 0.6718, 0.6514], ["Hf", 0.9859, 0.6866, 0.9352], ["O", 0.9462, 0.6251, 0.8394], ["O", 0.8023, 0.3002, 0.6975], ["Ge", 0.5648, 0.5483, 0.8398], ["Hf", 0.3623, 0.5599, 0.9401], ["O", 0.425, 0.4247, 0.8602], ["O", 0.8273, 0.1973, 0.6506], ["Hf", 0.8096, 0.1264, 0.8872], ["Hf", 0.6737, 0.1487, 0.8103], ["O", 0.2117, 0.3638, 0.8329], ["O", 0.9263, 0.3373, 0.8997], ["O", 0.3579, 0.7556, 0.8682], ["O", 0.6845, 0.8252, 0.6481], ["O", 0.6233, 0.0701, 0.7694], ["O", 0.4904, 0.6608, 0.8375], ["O", 0.0188, 0.0118, 0.6485], ["O", 0.2726, 0.0061, 0.7503], ["O", 0.1582, 0.769, 0.7087], ["O", 0.6707, 0.1652, 0.9115], ["O", 0.3991, 0.3688, 0.7022], ["Hf", 0.3472, 0.4993, 0.679], ["Hf", 0.5668, 0.2178, 0.8811], ["O", 0.531, 0.9751, 0.6533], ["O", 0.8252, 0.6649, 0.9597], ["O", 0.751, 0.8787, 0.6984], ["O", 0.6377, 0.3192, 0.6496], ["Hf", 0.0471, 0.2648, 0.7457], ["Ge", 0.0218, 0.0207, 0.9197], ["O", 0.4398, 0.9017, 0.8128], ["O", 0.8531, 0.2126, 0.9624], ["O", 0.1553, 0.1253, 0.8954]]}, "structure_after_r2scan": {"lattice_angstrom": [[9.567, 5.524, 0.0], [-9.567, 5.524, 0.0], [0.0, 0.0, 45.981]], "sites_fractional": [["Ga", 0.9987, 0.4982, 0.6107], ["Ga", 0.163, 0.8275, 0.6099], ["Ga", 0.999, 0.9999, 0.6088], ["Ga", 0.167, 0.3353, 0.6118], ["Ga", 0.3411, 0.6638, 0.6125], ["Ga", 0.3343, 0.1632, 0.6095], ["Ga", 0.4943, 0.4907, 0.6097], ["Ga", 0.6672, 0.8281, 0.6084], ["Ga", 0.5, 0.9908, 0.6118], ["Ga", 0.6637, 0.3299, 0.6095], ["Ga", 0.8285, 0.6613, 0.609], ["Ga", 0.8313, 0.1658, 0.611], ["N", 0.1711, 0.6642, 0.598], ["N", 0.3337, 0.9923, 0.5968], ["N", 0.1681, 0.1691, 0.5966], ["N", 0.3317, 0.4972, 0.5962], ["N", 0.5011, 0.8297, 0.5962], ["N", 0.4984, 0.3277, 0.5952], ["N", 0.6616, 0.6588, 0.5956], ["N", 0.8323, 1.0, 0.5963], ["N", 0.6624, 0.1611, 0.5969], ["N", 0.8316, 0.4961, 0.5961], ["N", 0.9969, 0.8294, 0.5958], ["N", 0.9991, 0.3316, 0.5969], ["Ga", 0.168, 0.6663, 0.5546], ["Ga", 0.334, 0.9988, 0.5541], ["Ga", 0.1674, 0.1683, 0.5541], ["Ga", 0.3328, 0.4997, 0.5541], ["Ga", 0.4994, 0.8329, 0.5539], ["Ga", 0.4998, 0.3328, 0.5533], ["Ga", 0.6657, 0.6652, 0.5534], ["Ga", 0.8334, 0.0007, 0.5538], ["Ga", 0.6657, 0.1655, 0.5542], ["Ga", 0.8332, 0.4993, 0.5537], ["Ga", 0.9996, 0.8328, 0.5535], ["Ga", 0.0003, 0.3331, 0.5543], ["N", 0.0, 0.5, 0.5398], ["N", 0.1667, 0.8333, 0.5398], ["N", 0.0, 0.0, 0.5398], ["N", 0.1667, 0.3333, 0.5398], ["N", 0.3333, 0.6667, 0.5398], ["N", 0.3333, 0.1667, 0.5398], ["N", 0.5, 0.5, 0.5398], ["N", 0.6667, 0.8333, 0.5398], ["N", 0.5, 0.0, 0.5398], ["N", 0.6667, 0.3333, 0.5398], ["N", 0.8333, 0.6667, 0.5398], ["N", 0.8333, 0.1667, 0.5398], ["Ga", 0.0, 0.5, 0.4972], ["Ga", 0.1667, 0.8333, 0.4972], ["Ga", 0.0, 0.0, 0.4972], ["Ga", 0.1667, 0.3333, 0.4972], ["Ga", 0.3333, 0.6667, 0.4972], ["Ga", 0.3333, 0.1667, 0.4972], ["Ga", 0.5, 0.5, 0.4972], ["Ga", 0.6667, 0.8333, 0.4972], ["Ga", 0.5, 0.0, 0.4972], ["Ga", 0.6667, 0.3333, 0.4972], ["Ga", 0.8333, 0.6667, 0.4972], ["Ga", 0.8333, 0.1667, 0.4972], ["N", 0.1667, 0.6667, 0.4833], ["N", 0.3333, 1.0, 0.4833], ["N", 0.1667, 0.1667, 0.4833], ["N", 0.3333, 0.5, 0.4833], ["N", 0.5, 0.8333, 0.4833], ["N", 0.5, 0.3333, 0.4833], ["N", 0.6667, 0.6667, 0.4833], ["N", 0.8333, 1.0, 0.4833], ["N", 0.6667, 0.1667, 0.4833], ["N", 0.8333, 0.5, 0.4833], ["N", 0.0, 0.8333, 0.4833], ["N", 1.0, 0.3333, 0.4833], ["Ga", 0.1667, 0.6667, 0.4407], ["Ga", 0.3333, 1.0, 0.4407], ["Ga", 0.1667, 0.1667, 0.4407], ["Ga", 0.3333, 0.5, 0.4407], ["Ga", 0.5, 0.8333, 0.4407], ["Ga", 0.5, 0.3333, 0.4407], ["Ga", 0.6667, 0.6667, 0.4407], ["Ga", 0.8333, 1.0, 0.4407], ["Ga", 0.6667, 0.1667, 0.4407], ["Ga", 0.8333, 0.5, 0.4407], ["Ga", 0.0, 0.8333, 0.4407], ["Ga", 1.0, 0.3333, 0.4407], ["N", 0.0, 0.5, 0.4268], ["N", 0.1667, 0.8333, 0.4268], ["N", 0.0, 0.0, 0.4268], ["N", 0.1667, 0.3333, 0.4268], ["N", 0.3333, 0.6667, 0.4268], ["N", 0.3333, 0.1667, 0.4268], ["N", 0.5, 0.5, 0.4268], ["N", 0.6667, 0.8333, 0.4268], ["N", 0.5, 0.0, 0.4268], ["N", 0.6667, 0.3333, 0.4268], ["N", 0.8333, 0.6667, 0.4268], ["N", 0.8333, 0.1667, 0.4268], ["Ga", 0.0, 0.5, 0.3843], ["Ga", 0.1667, 0.8333, 0.3843], ["Ga", 0.0, 0.0, 0.3843], ["Ga", 0.1667, 0.3333, 0.3843], ["Ga", 0.3333, 0.6667, 0.3843], ["Ga", 0.3333, 0.1667, 0.3843], ["Ga", 0.5, 0.5, 0.3843], ["Ga", 0.6667, 0.8333, 0.3843], ["Ga", 0.5, 0.0, 0.3843], ["Ga", 0.6667, 0.3333, 0.3843], ["Ga", 0.8333, 0.6667, 0.3843], ["Ga", 0.8333, 0.1667, 0.3843], ["N", 0.1667, 0.6667, 0.3703], ["N", 0.3333, 1.0, 0.3703], ["N", 0.1667, 0.1667, 0.3703], ["N", 0.3333, 0.5, 0.3703], ["N", 0.5, 0.8333, 0.3703], ["N", 0.5, 0.3333, 0.3703], ["N", 0.6667, 0.6667, 0.3703], ["N", 0.8333, 1.0, 0.3703], ["N", 0.6667, 0.1667, 0.3703], ["N", 0.8333, 0.5, 0.3703], ["N", 0.0, 0.8333, 0.3703], ["N", 1.0, 0.3333, 0.3703], ["H", 0.3333, 1.0, 0.3482], ["H", 0.1667, 0.1667, 0.3482], ["H", 0.3333, 0.5, 0.3482], ["H", 0.5, 0.8333, 0.3482], ["H", 0.6667, 0.6667, 0.3482], ["H", 0.6667, 0.1667, 0.3482], ["H", 0.8333, 0.5, 0.3482], ["H", 0.0, 0.8333, 0.3482], ["H", 1.0, 0.3333, 0.3482], ["Ga", 0.0029, 0.5031, 0.9979], ["Ga", 0.1679, 0.8349, 0.9995], ["Ga", 0.0008, 0.0017, 0.995], ["Ga", 0.1703, 0.3486, 0.999], ["Ga", 0.3512, 0.6735, 0.0017], ["Ga", 0.3314, 0.1714, 0.0059], ["Ga", 0.4987, 0.5041, 0.9986], ["Ga", 0.6456, 0.8205, 0.9994], ["Ga", 0.5003, 0.0058, 0.0014], ["Ga", 0.6704, 0.3385, 0.9996], ["Ga", 0.832, 0.6666, 1.0], ["Ga", 0.8343, 0.1691, 0.0002], ["N", 0.1748, 0.6699, 0.012], ["N", 0.3295, 0.0033, 0.0142], ["N", 0.163, 0.1725, 0.0119], ["N", 0.3382, 0.5024, 0.0161], ["N", 0.5018, 0.8467, 0.0173], ["N", 0.5012, 0.3365, 0.0136], ["N", 0.6667, 0.6661, 0.0138], ["N", 0.8281, 0.993, 0.0101], ["N", 0.6669, 0.1712, 0.0141], ["N", 0.8374, 0.5038, 0.0143], ["N", 0.0019, 0.837, 0.0122], ["N", 0.0018, 0.3383, 0.0142], ["Ga", 0.1675, 0.6661, 0.0554], ["Ga", 0.3328, 0.9989, 0.0571], ["Ga", 0.1639, 0.1676, 0.056], ["Ga", 0.3341, 0.4999, 0.0571], ["Ga", 0.5005, 0.8348, 0.058], ["Ga", 0.5021, 0.3357, 0.0566], ["Ga", 0.6666, 0.6664, 0.0561], ["Ga", 0.8322, 0.9982, 0.0546], ["Ga", 0.6669, 0.1675, 0.0562], ["Ga", 0.8345, 0.5006, 0.0561], ["Ga", 0.9999, 0.834, 0.0554], ["Ga", 0.0007, 0.335, 0.0561], ["N", 0.0, 0.5, 0.0704], ["N", 0.1667, 0.8333, 0.0704], ["N", 0.0, 0.0, 0.0704], ["N", 0.1667, 0.3333, 0.0704], ["N", 0.3333, 0.6667, 0.0704], ["N", 0.3333, 0.1667, 0.0704], ["N", 0.5, 0.5, 0.0704], ["N", 0.6667, 0.8333, 0.0704], ["N", 0.5, 0.0, 0.0704], ["N", 0.6667, 0.3333, 0.0704], ["N", 0.8333, 0.6667, 0.0704], ["N", 0.8333, 0.1667, 0.0704], ["Ga", 0.0, 0.5, 0.113], ["Ga", 0.1667, 0.8333, 0.113], ["Ga", 0.0, 0.0, 0.113], ["Ga", 0.1667, 0.3333, 0.113], ["Ga", 0.3333, 0.6667, 0.113], ["Ga", 0.3333, 0.1667, 0.113], ["Ga", 0.5, 0.5, 0.113], ["Ga", 0.6667, 0.8333, 0.113], ["Ga", 0.5, 0.0, 0.113], ["Ga", 0.6667, 0.3333, 0.113], ["Ga", 0.8333, 0.6667, 0.113], ["Ga", 0.8333, 0.1667, 0.113], ["N", 0.1667, 0.6667, 0.1269], ["N", 0.3333, 1.0, 0.1269], ["N", 0.1667, 0.1667, 0.1269], ["N", 0.3333, 0.5, 0.1269], ["N", 0.5, 0.8333, 0.1269], ["N", 0.5, 0.3333, 0.1269], ["N", 0.6667, 0.6667, 0.1269], ["N", 0.8333, 1.0, 0.1269], ["N", 0.6667, 0.1667, 0.1269], ["N", 0.8333, 0.5, 0.1269], ["N", 0.0, 0.8333, 0.1269], ["N", 1.0, 0.3333, 0.1269], ["Ga", 0.1667, 0.6667, 0.1694], ["Ga", 0.3333, 1.0, 0.1694], ["Ga", 0.1667, 0.1667, 0.1694], ["Ga", 0.3333, 0.5, 0.1694], ["Ga", 0.5, 0.8333, 0.1694], ["Ga", 0.5, 0.3333, 0.1694], ["Ga", 0.6667, 0.6667, 0.1694], ["Ga", 0.8333, 1.0, 0.1694], ["Ga", 0.6667, 0.1667, 0.1694], ["Ga", 0.8333, 0.5, 0.1694], ["Ga", 0.0, 0.8333, 0.1694], ["Ga", 1.0, 0.3333, 0.1694], ["N", 0.0, 0.5, 0.1834], ["N", 0.1667, 0.8333, 0.1834], ["N", 0.0, 0.0, 0.1834], ["N", 0.1667, 0.3333, 0.1834], ["N", 0.3333, 0.6667, 0.1834], ["N", 0.3333, 0.1667, 0.1834], ["N", 0.5, 0.5, 0.1834], ["N", 0.6667, 0.8333, 0.1834], ["N", 0.5, 0.0, 0.1834], ["N", 0.6667, 0.3333, 0.1834], ["N", 0.8333, 0.6667, 0.1834], ["N", 0.8333, 0.1667, 0.1834], ["Ga", 0.0, 0.5, 0.2259], ["Ga", 0.1667, 0.8333, 0.2259], ["Ga", 0.0, 0.0, 0.2259], ["Ga", 0.1667, 0.3333, 0.2259], ["Ga", 0.3333, 0.6667, 0.2259], ["Ga", 0.3333, 0.1667, 0.2259], ["Ga", 0.5, 0.5, 0.2259], ["Ga", 0.6667, 0.8333, 0.2259], ["Ga", 0.5, 0.0, 0.2259], ["Ga", 0.6667, 0.3333, 0.2259], ["Ga", 0.8333, 0.6667, 0.2259], ["Ga", 0.8333, 0.1667, 0.2259], ["N", 0.1667, 0.6667, 0.2399], ["N", 0.3333, 1.0, 0.2399], ["N", 0.1667, 0.1667, 0.2399], ["N", 0.3333, 0.5, 0.2399], ["N", 0.5, 0.8333, 0.2399], ["N", 0.5, 0.3333, 0.2399], ["N", 0.6667, 0.6667, 0.2399], ["N", 0.8333, 1.0, 0.2399], ["N", 0.6667, 0.1667, 0.2399], ["N", 0.8333, 0.5, 0.2399], ["N", 0.0, 0.8333, 0.2399], ["N", 1.0, 0.3333, 0.2399], ["H", 0.3333, 1.0, 0.262], ["H", 0.1667, 0.1667, 0.262], ["H", 0.3333, 0.5, 0.262], ["H", 0.5, 0.8333, 0.262], ["H", 0.6667, 0.6667, 0.262], ["H", 0.6667, 0.1667, 0.262], ["H", 0.8333, 0.5, 0.262], ["H", 0.0, 0.8333, 0.262], ["H", 1.0, 0.3333, 0.262], ["O", 0.5922, 0.6138, 0.6874], ["O", 0.7134, 0.968, 0.8157], ["O", 0.4847, 0.4743, 0.9583], ["O", 0.8623, 0.3017, 0.8086], ["O", 0.139, 0.1433, 0.7431], ["O", 0.1519, 0.8429, 0.7951], ["O", 0.5159, 0.2173, 0.7009], ["O", 0.8816, 0.0496, 0.9152], ["O", 0.6529, 0.6606, 0.9103], ["Hf", 0.0123, 0.8101, 0.8317], ["Ge", 0.5468, 0.3492, 0.7838], ["O", 0.166, 0.0412, 0.698], ["O", 0.3839, 0.2592, 0.7658], ["O", 0.912, 0.8954, 0.8547], ["O", 0.6866, 0.8842, 0.8768], ["Ge", 0.2424, 0.8106, 0.8808], ["O", 0.1868, 0.8764, 0.8538], ["Hf", 0.5466, 0.8612, 0.844], ["Hf", 0.5482, 0.828, 0.6814], ["O", 0.9254, 0.8014, 0.6904], ["O", 0.6188, 0.0128, 0.7088], ["O", 0.8326, 0.5177, 0.9121], ["Ge", 0.1302, 0.8085, 0.7444], ["Hf", 0.1953, 0.5963, 0.7293], ["Ge", 0.7584, 0.7483, 0.6734], ["O", 0.5723, 0.498, 0.803], ["O", 0.729, 0.3441, 0.8614], ["O", 0.1574, 0.0892, 0.8236], ["O", 0.851, 0.0273, 0.7474], ["Hf", 0.6425, 0.4969, 0.9318], ["O", 0.3888, 0.1504, 0.8593], ["Ge", 0.2756, 0.7799, 0.7969], ["O", 0.9918, 0.5106, 0.6504], ["O", 0.7211, 0.6444, 0.8554], ["Hf", 0.9156, 0.0365, 0.8218], ["O", 0.3196, 0.1232, 0.6485], ["O", 0.5563, 0.2345, 0.8076], ["O", 0.3209, 0.7139, 0.9345], ["Hf", 0.839, 0.4391, 0.7341], ["O", 0.2179, 0.6149, 0.8111], ["O", 0.0296, 0.1955, 0.7899], ["O", 0.003, 0.6155, 0.7504], ["Hf", 0.9867, 0.3275, 0.6785], ["O", 0.3852, 0.6753, 0.706], ["O", 0.9525, 0.8999, 0.7979], ["Hf", 0.2891, 0.5316, 0.8595], ["O", 0.2992, 0.4902, 0.8998], ["O", 0.2059, 0.4315, 0.9631], ["O", 0.1295, 0.451, 0.7638], ["Hf", 0.8208, 0.3249, 0.9367], ["O", 0.9331, 0.8304, 0.9087], ["Ge", 0.3425, 0.8761, 0.9411], ["O", 0.0562, 0.0177, 0.9565], ["O", 0.4757, 0.9978, 0.962], ["Hf", 0.9826, 0.6476, 0.6791], ["O", 0.4941, 0.7071, 0.9726], ["Hf", 0.0721, 0.3973, 0.8109], ["Hf", 0.6382, 0.1621, 0.6757], ["Hf", 0.9538, 0.9743, 0.7157], ["O", 0.8585, 0.2646, 0.7461], ["O", 0.5381, 0.336, 0.9075], ["O", 0.6186, 0.0688, 0.8557], ["O", 0.2736, 0.7638, 0.758], ["Hf", 0.5801, 0.4181, 0.6803], ["O", 0.9327, 0.1665, 0.8527], ["Hf", 0.9223, 0.4882, 0.8719], ["O", 0.804, 0.641, 0.6493], ["O", 0.6751, 0.4021, 0.7569], ["O", 0.9811, 0.5221, 0.9582], ["O", 0.4574, 0.4381, 0.6482], ["Hf", 0.1429, 0.0342, 0.7803], ["O", 0.1726, 0.8288, 0.9577], ["Hf", 0.2547, 0.2095, 0.8584], ["O", 0.1804, 0.4159, 0.7097], ["O", 0.1657, 0.3724, 0.6522], ["O", 0.1299, 0.826, 0.6509], ["O", 0.09, 0.6759, 0.8975], ["O", 0.7838, 0.5197, 0.6995], ["O", 0.9783, 0.1699, 0.7023], ["O", 0.6781, 0.3591, 0.96], ["Ge", 0.725, 0.0791, 0.7416], ["O", 0.3414, 0.9458, 0.9064], ["Ge", 0.1577, 0.9968, 0.6616], ["O", 0.0813, 0.4747, 0.8539], ["Ge", 0.7705, 0.7807, 0.8833], ["O", 0.009, 0.8725, 0.7462], ["O", 0.0193, 0.5038, 0.7035], ["Hf", 0.3387, 0.177, 0.7245], ["O", 0.3924, 0.6671, 0.6515], ["Hf", 0.9839, 0.6833, 0.935], ["O", 0.9411, 0.6176, 0.8398], ["O", 0.7984, 0.2932, 0.6977], ["Ge", 0.5603, 0.542, 0.8389], ["Hf", 0.3623, 0.5579, 0.9395], ["O", 0.4228, 0.4172, 0.8595], ["O", 0.825, 0.1924, 0.6506], ["Hf", 0.8047, 0.1217, 0.8863], ["Hf", 0.6714, 0.1474, 0.8109], ["O", 0.2079, 0.3595, 0.8329], ["O", 0.9232, 0.3308, 0.8998], ["O", 0.3538, 0.7508, 0.8679], ["O", 0.6811, 0.8196, 0.6482], ["O", 0.6214, 0.0679, 0.77], ["O", 0.487, 0.6555, 0.8371], ["O", 0.0131, 0.0051, 0.6485], ["O", 0.2693, 0.9965, 0.7491], ["O", 0.155, 0.7614, 0.708], ["O", 0.6678, 0.1588, 0.9119], ["O", 0.3958, 0.3635, 0.7025], ["Hf", 0.3435, 0.4929, 0.6792], ["Hf", 0.5594, 0.2073, 0.8817], ["O", 0.5286, 0.9707, 0.6532], ["O", 0.8234, 0.6612, 0.9598], ["O", 0.7465, 0.8725, 0.6987], ["O", 0.6346, 0.3134, 0.6496], ["Hf", 0.0432, 0.2578, 0.7464], ["Ge", 0.0174, 0.0164, 0.9194], ["O", 0.4343, 0.8955, 0.8127], ["O", 0.8503, 0.208, 0.9624], ["O", 0.1532, 0.1221, 0.8957]]}, "definitions": "The barrier for holes is the channel's valence edge less the insulator's, and that for electrons is the insulator's conduction edge less the channel's. By our own rule, the glass's valence edge passes over one filled level for every 20 anions, which in oxides usually puts it 0.2 to 0.7 eV under the highest, and with nitrogen can put it further. Its conduction edge passes over up to as many empty levels that are spread over fewer than ten atoms.", "run_times": ["r²SCAN and HSE06 on the channel's crystal (4 atoms): 11 s on 16 vCPUs (Intel Xeon).", "melt, quench and vibrations of the glass with PET-MAD, 6 runs (102 atoms): 838 to 933 s each on 4 vCPUs (Intel Xeon).", "r²SCAN relaxation of the glass in the DFT code, 6 runs (102 atoms): 213 to 309 s each on 16 vCPUs (AMD EPYC).", "levels of the glass in the DFT code, once with HSE06 and twice with dielectric-dependent PBE0, 6 runs (102 atoms): 456 to 827 s each on 16 vCPUs (AMD EPYC, Intel Xeon).", "melt and quench of the insulator on the channel with PET-MAD, 10 runs (288 atoms): 649 to 4,787 s each on 16 vCPUs (AMD EPYC, Intel Xeon).", "r²SCAN relaxation of the stack in the DFT code, 10 runs (378 atoms): 371 to 829 s each on 16 vCPUs (AMD EPYC, Intel Xeon)."]}